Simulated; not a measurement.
{"formula": "RbMgPuSe3", "space_group": "Cmcm", "property": "magnetic ground state among collinear orders", "method": {"name": "r²SCAN+rVV10", "program": "dft", "known_error": "On compounds of Ce, Yb and the actinides in our tests, it told rightly whether a magnet has a net moment or is an antiferromagnet in 29 of 41, and gave moments to 30 of 43 that have no magnetic order."}, "notes": ["The moments are spins alone, and a site's is that within a sphere whose radius is about 0.4 of its atom's shortest bond.", "The values with spin–orbit coupling rest on a further run, with no atom moved and the spins started along c. All the others leave it out. A small change in an actinide's spin doesn't show that the coupling matters little.", "A partly filled 5f shell has several states in r²SCAN, and a calculation can end in one that is up to 0.1 eV per atom above the lowest, with another gap and another ranking of the magnetic orders.", "The moments on plutonium are the spins alone, without the orbital moment, which opposes the spin and is usually as large or larger. The real moments on plutonium, and their order, may be quite different, or they may vanish. With five 5f electrons plutonium's real moment is about 1 μB at most, and with six it is zero, so a larger spin here doesn't mean a larger real moment.", "r²SCAN puts the filled 5f levels of plutonium too high and the empty ones too low, so the real gap may be much wider than r²SCAN's.", "With spin–orbit coupling a gap in r²SCAN+rVV10 is usually too narrow, so it needn't be nearer the real one than the gap without."], "caution": "Some of these results are doubtful; see the notes after them.", "values": {"magnetic_order": "antiferromagnetic", "kind_of_order_is_decided_in_this_method": true, "net_moment_μB_per_formula_unit": 0.0, "site_moments_μB": {"Pu": [4.82, -4.82]}, "with_spin_orbit": {"sizes_of_spin_moments_μB": {"Pu": 4.66}}, "without_it_on_the_same_k_points": {"sizes_of_spin_moments_μB": {"Pu": 4.82}}}, "structure": {"cell": {"a": 4.345, "b": 14.863, "c": 11.292}, "sites": [["Rb", "4c", 0, 0.2567, 0.25], ["Mg", "4c", 0, 0.5357, 0.25], ["Pu", "4a", 0, 0, 0], ["Se", "4c", 0, 0.9387, 0.25], ["Se", "8f", 0, 0.3751, 0.5594]], "relaxed_in": "r²SCAN+rVV10", "starting_structure": "a calculated one from the Alexandria database"}, "ground_state": {"method": "r²SCAN+rVV10", "program": "dft", "energy_above_hull_meV_per_atom": 36}, "notes_on_the_results": {"notes": ["By their coarse meshes of k-points, the list's energies can be several meV off.", "Spins are opposed in all of the Pu–Pu pairs at 4.34 Å and in half at 5.65 Å. The spins form (111) layers 2.0 Å apart, two up and two down. The pairs that Se bridges at over 140° are Pu–Se–Pu at 5.65 Å (144°), half opposed.", "This is the lowest state found from nine collinear starts. The list's distances and energies, per Pu, are from rougher runs with fewer k-points, on the structure relaxed from parallel spins. With the two compared states relaxed and with the full k-points, this state lies 2.6 meV per Pu below parallel spins. The list leaves out further states, from −0.1 up.", "The ground state's band edges weren't searched for again with spin–orbit coupling, so its gap with that may be too wide."]}}